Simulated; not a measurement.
{"title": "Infrared bands before and after a step. First ligand exchange, on hydroxylated monoclinic HfO₂(-111), with 2.3 terminal OH and 2.3 bridging OH per nm²: ZnEt₂ binds at O–H and loses Et as C₂H₆", "sort": "first ligand exchange", "process": "Steps of this sort occur in a precursor's half-cycle of atomic layer deposition. These molecules and this surface are one of many combinations that were calculated for comparison, and need not be a working process.", "equation": "O–H* + ZnEt₂ → O–ZnEt* + C₂H₆", "notation": "A star marks what is bound to the surface. Et is ethyl.", "surface": "hydroxylated monoclinic HfO₂(-111), with 2.3 terminal OH and 2.3 bridging OH per nm²", "molecules": ["ZnEt₂, diethylzinc (DEZ)", "C₂H₆, ethane"], "series": [{"series": "on several surfaces: ZnEt₂ binds at X–H and loses Et as C₂H₆", "what_changes": "the surface", "here": "hydroxylated monoclinic HfO₂(-111), with 2.3 terminal OH and 2.3 bridging OH per nm²"}, {"series": "on hydroxylated monoclinic HfO₂(-111), with 2.3 terminal OH and 2.3 bridging OH per nm²: ZnL₂ binds at O–H and loses L as HL", "what_changes": "the ligand L", "here": "Et"}, {"series": "on hydroxylated monoclinic HfO₂(-111), with 2.3 terminal OH and 2.3 bridging OH per nm²: ZnEt₂ loses one Et after another, the first as it arrives from the gas", "what_changes": "the number of ligands already lost", "here": 0}], "method": {"structures": "The slab was cut from the bulk crystal, with 3 trilayers, of which the lowest is held. Water was split on it, at places that were sought with the learned potential PET-MAD and ranked in r²SCAN+rVV10. Its back has the same ending, which is held too. The cell has r²SCAN+rVV10's own lattice constants. A terminal OH can lean over to bridge two Hf at almost no change of energy, so an adsorbate can move it. On the like face of ZrO₂ every OH is bridging. A learned potential (or in a few steps a rule) proposed the step's product, and r²SCAN+rVV10 in our DFT code relaxed it and the surface before the step. Lower forms may exist. The periodic cell is 11.87 by 12.09 Å at 114°, with about 10 Å of vacuum along z. For this record each method relaxed all but the 45 held atoms again, in that same cell, by our quasi-Newton optimiser on VASP's forces, to 0.015 eV/Å unless a doubt says otherwise.", "dft": "Plane-wave PAW DFT in VASP 6.6.1, with a cutoff of 520 eV, the Γ point alone, Gaussian smearing of 0.01 eV, a dipole correction, and no spin unless a note says so. A value is r²SCAN+rVV10's unless it names another method.", "vibrations": "Each method's force constants are from central differences of its forces, at ±0.03 Å, or ±0.015 Å for an H on C, N, O, F or another H. Only the atoms whose positions are listed move: the added and the reacting groups, some other groups whose bond to H the step stretches, shortens or turns, and some of the atoms that hold them. The others are held in place, and atoms that a translation of the slab relates share their constants.", "bands": "A band gathers nearby modes with one assignment, and gives their summed intensity and their mean wavenumber, weighted by the intensities of r²SCAN+rVV10's modes. Another method's modes, and those with every moving H replaced by D, are matched by overlap, and left out where that is poor. Modes under 300 cm⁻¹ aren't given, nor the slab's own, nor most that are dark because like groups move out of phase. A band's coupling is the kinetic energy that the held neighbours would have as free masses, as a share of its own. It's stated from 4%, where the band is less sure, and the band is left out from 8%, or from 30% for a ligand's own motion. Some that are given still lie among the slab's own phonons, and would mix with them.", "assignments": "Our code makes the assignments, by each bond's share of the potential energy and the bends' kinetic energies. Shares are rough for bends, and for bonds in a ring or a bridge, so a name with a share under half is unsure too. “On” lists a group's bonded neighbours, and a dash says nothing of a bond's order. Symmetric and antisymmetric compare a bridge's bonds to like atoms, and otherwise the like bonds of the atom that is named first. A skeletal bend changes the directions of the named atom's bonds to heavy atoms. Its share is scaled down above 1100 cm⁻¹, where such motion is mostly recoil. A group is called hydrogen-bonded if its H points towards a C, N, O or F within 2.2 Å, and weakly so within 2.6 Å. Those limits are 2.3 and 2.9 Å for a heavier chalcogen or halogen, and 1.8 and 2.05 Å for a hydride. A force constant is the Cartesian one between the bond's two atoms, along the bond, and not a valence one.", "intensities": "An intensity is the usual double-harmonic one, per mole of cells, for only the named directions of the field. The normal one is from the slope of the whole cell's dipole, so it includes the slab's screening, and is that for a field in the vacuum. That slope is found from the forces in fields of ±0.1 V/Å in PBEsol, and otherwise from the displacements. The in-plane one sums both directions, from PBEsol's Born charges by perturbation theory, with no dipole correction. These are rough on so few k-points, and what their sum misses zero by is taken off the slab's own heavy atoms. ", "anharmonicity": "“With anharmonicity” is an estimate for stretches of H, which takes each bond as a Morse oscillator whose exponent is from DFT's forces at ±0.06 Å, with one exponent for all of a carbon's H. It's rough for hydrogen-bonded groups."}, "known_errors": ["Against 27 measured bands of groups on oxides and nitrides, mostly as powders or films, r²SCAN+rVV10's wavenumbers (with anharmonicity for stretches of H, and otherwise harmonic) are a median 1.5% off, or 27 cm⁻¹, with 11 too high. 25 are within 6%, and the worst is 9% off. Of 24 differences of 20 cm⁻¹ or more between like bands, 19 have the right sign, and their median error is 60%. 2 more measured bands couldn't be matched with a calculated one. 1 hadn't finished, and couldn't turn the verdict. That missed our marks, which were a median of 2.5%, nine in ten within 6%, four signs in five, and differences to 50%.", "Intensities weren't checked on surfaces. In 21 measured bands of 8 small gases, r²SCAN+rVV10's are a median 18% off, and lie between 0.7 and 1.6 times the measured ones, which are themselves unsure by 10 to 20%.", "The former's intensities of over 10 km/mol changed by a median of under 1% (at most 87%).", "The former's intensities of over 10 km/mol changed by a median 3% (at most 25%).", "Wavenumbers are unscaled, and are for this one structure at rest, with its periodic images moving in phase. Overtones, Fermi resonances, line widths, temperature, other conformers and sites, and coupling to groups that are held are all left out."], "before_the_step": {"moving_atoms": "HfH₂O₃", "modes_given": "7 of 18", "bands": [{"assignment": "O–H stretch of OH on Hf", "at": "O121", "modes": 1, "harmonic_per_cm": {"r²SCAN+rVV10": 3809, "rev-vdW-DF2": 3684, "PBEsol": 3704}, "with_anharmonicity_per_cm": 3623, "harmonic_with_D_per_cm": 2772, "bond_Å": {"r²SCAN+rVV10": 0.961, "rev-vdW-DF2": 0.972, "PBEsol": 0.972}, "force_constant_eV_per_Å2": 49.7}, {"assignment": "O–H stretch of hydrogen-bonded OH on two Hf", "at": "O115", "modes": 1, "harmonic_per_cm": {"r²SCAN+rVV10": 3112, "rev-vdW-DF2": 2950, "PBEsol": 2688}, "with_anharmonicity_per_cm": 2813, "harmonic_with_D_per_cm": 2271, "bond_Å": {"r²SCAN+rVV10": 0.997, "rev-vdW-DF2": 1.012, "PBEsol": 1.03}, "force_constant_eV_per_Å2": 34.0, "hydrogen_bond": "1.73 Å from H to O"}, {"assignment": "bend of OH on two Hf", "at": "O115", "modes": 1, "harmonic_per_cm": {"r²SCAN+rVV10": 1089, "rev-vdW-DF2": 1080, "PBEsol": 1147}, "harmonic_with_D_per_cm": 790, "normal_intensity_km_per_mol": {"r²SCAN+rVV10": 0.4, "rev-vdW-DF2": 0.2, "PBEsol": 0.0}}, {"assignment": "bend of OH on two Hf", "at": "O115", "modes": 1, "harmonic_per_cm": {"r²SCAN+rVV10": 944, "rev-vdW-DF2": 947, "PBEsol": 1022}, "harmonic_with_D_per_cm": 691}, {"assignment": "bend of OH on Hf", "at": "O121", "share_percent": 78, "modes": 1, "harmonic_per_cm": {"r²SCAN+rVV10": 690, "rev-vdW-DF2": 680, "PBEsol": 686}}, {"assignment": "Hf–O stretch of OH on Hf", "at": "O121", "share_percent": 52, "mixed_with": "motion of the slab's own bonds (34%)", "coupling_percent": 6, "modes": 1, "harmonic_per_cm": {"r²SCAN+rVV10": 538, "rev-vdW-DF2": 518}, "bond_Å": {"r²SCAN+rVV10": 2.037, "rev-vdW-DF2": 2.05, "PBEsol": 2.049}, "force_constant_eV_per_Å2": 12.6}, {"assignment": "torsion of OH on Hf", "at": "O121", "share_percent": 70, "modes": 1, "harmonic_per_cm": {"r²SCAN+rVV10": 534, "rev-vdW-DF2": 528, "PBEsol": 537}, "harmonic_with_D_per_cm": 403, "in_plane_intensity_km_per_mol": {"PBEsol": 22}}], "strongest_left_out_for_their_coupling": ["antisymmetric Hf–O stretch of OH on two Hf", "symmetric Hf–O stretch of OH on two Hf"], "agreement": "rev-vdW-DF2's wavenumbers lie a mean 2.2% below r²SCAN+rVV10's, and it agrees on the order of 3 of 3 pairs of bands 20 to 200 cm⁻¹ apart. PBEsol's wavenumbers lie a mean 0.5% below r²SCAN+rVV10's, and it agrees on the order of 2 of 2 pairs of bands 20 to 200 cm⁻¹ apart.", "positions_Å": "O95 6.25 8.75 13.48; Hf97 8.25 9.28 13.55; O115 6.68 6.40 14.84; H118 7.19 7.15 15.24; O121 7.96 8.69 15.47; H124 8.74 8.65 16.02"}, "after_the_step": {"moving_atoms": "Hf₃ZnC₂H₆O₃", "modes_given": "22 of 45", "bands": [{"assignment": "O–H stretch of OH on Hf and Zn", "at": "O121", "modes": 1, "harmonic_per_cm": {"r²SCAN+rVV10": 3768, "rev-vdW-DF2": 3643, "PBEsol": 3644}, "with_anharmonicity_per_cm": 3582, "harmonic_with_D_per_cm": 2741, "bond_Å": {"r²SCAN+rVV10": 0.964, "rev-vdW-DF2": 0.974, "PBEsol": 0.976}, "force_constant_eV_per_Å2": 48.4}, {"assignment": "antisymmetric C–H stretch of CH₂ on C and Zn", "at": "C129", "modes": 1, "harmonic_per_cm": {"r²SCAN+rVV10": 3067, "rev-vdW-DF2": 2988, "PBEsol": 3008}, "with_anharmonicity_per_cm": 2934, "harmonic_with_D_per_cm": 2269, "normal_intensity_km_per_mol": {"r²SCAN+rVV10": 0.1, "rev-vdW-DF2": 0.1, "PBEsol": 0.0}, "in_plane_intensity_km_per_mol": {"PBEsol": 31}, "bond_Å": {"r²SCAN+rVV10": 1.095, "rev-vdW-DF2": 1.103, "PBEsol": 1.104}, "force_constant_eV_per_Å2": 29.7}, {"assignment": "antisymmetric C–H stretch of CH₃ on C", "at": "C128", "modes": 2, "harmonic_per_cm": {"r²SCAN+rVV10": 3036, "rev-vdW-DF2": 2959, "PBEsol": 2976}, "range_per_cm": [3032, 3039], "with_anharmonicity_per_cm": 2904, "harmonic_with_D_per_cm": 2246, "normal_intensity_km_per_mol": {"r²SCAN+rVV10": 35, "rev-vdW-DF2": 38, "PBEsol": 30}, "in_plane_intensity_km_per_mol": {"PBEsol": 18}, "bond_Å": {"r²SCAN+rVV10": 1.097, "rev-vdW-DF2": 1.105, "PBEsol": 1.107}, "force_constant_eV_per_Å2": 28.6}, {"assignment": "symmetric C–H stretch of CH₂ on C and Zn", "at": "C129", "modes": 1, "harmonic_per_cm": {"r²SCAN+rVV10": 3010, "rev-vdW-DF2": 2936, "PBEsol": 2953}, "with_anharmonicity_per_cm": 2877, "harmonic_with_D_per_cm": 2189, "normal_intensity_km_per_mol": {"r²SCAN+rVV10": 11, "rev-vdW-DF2": 6.4, "PBEsol": 6.7}, "in_plane_intensity_km_per_mol": {"PBEsol": 4.2}, "bond_Å": {"r²SCAN+rVV10": 1.096, "rev-vdW-DF2": 1.104, "PBEsol": 1.105}, "force_constant_eV_per_Å2": 29.3}, {"assignment": "symmetric C–H stretch of CH₃ on C", "at": "C128", "modes": 1, "harmonic_per_cm": {"r²SCAN+rVV10": 2974, "rev-vdW-DF2": 2906, "PBEsol": 2914}, "with_anharmonicity_per_cm": 2841, "harmonic_with_D_per_cm": 2137, "normal_intensity_km_per_mol": {"r²SCAN+rVV10": 4.9, "rev-vdW-DF2": 0.9, "PBEsol": 0.8}, "in_plane_intensity_km_per_mol": {"PBEsol": 46}, "bond_Å": {"r²SCAN+rVV10": 1.098, "rev-vdW-DF2": 1.105, "PBEsol": 1.107}, "force_constant_eV_per_Å2": 28.5}, {"assignment": "antisymmetric deformation of CH₃ on C", "at": "C128", "modes": 2, "harmonic_per_cm": {"r²SCAN+rVV10": 1496, "rev-vdW-DF2": 1447, "PBEsol": 1423}, "range_per_cm": [1486, 1508], "harmonic_with_D_per_cm": 1077, "normal_intensity_km_per_mol": {"r²SCAN+rVV10": 1.1, "rev-vdW-DF2": 1.3, "PBEsol": 2.1}, "in_plane_intensity_km_per_mol": {"PBEsol": 5.4}}, {"assignment": "scissor of CH₂ on C and Zn", "at": "C129", "modes": 1, "harmonic_per_cm": {"r²SCAN+rVV10": 1446, "rev-vdW-DF2": 1408, "PBEsol": 1386}, "normal_intensity_km_per_mol": {"r²SCAN+rVV10": 1.5, "rev-vdW-DF2": 1.4, "PBEsol": 1.9}, "in_plane_intensity_km_per_mol": {"PBEsol": 0.3}}, {"assignment": "umbrella of CH₃ on C", "at": "C128", "modes": 1, "harmonic_per_cm": {"r²SCAN+rVV10": 1373, "rev-vdW-DF2": 1348, "PBEsol": 1329}, "normal_intensity_km_per_mol": {"r²SCAN+rVV10": 0.0, "rev-vdW-DF2": 0.3, "PBEsol": 0.5}, "in_plane_intensity_km_per_mol": {"PBEsol": 0.0}}, {"assignment": "rock of CH₃ on C", "at": "C128", "share_percent": 45, "mixed_with": "twist of CH₂ on C and Zn (41%)", "modes": 1, "harmonic_per_cm": {"r²SCAN+rVV10": 1247, "rev-vdW-DF2": 1211, "PBEsol": 1197}, "harmonic_with_D_per_cm": 968, "normal_intensity_km_per_mol": {"r²SCAN+rVV10": 0.3, "rev-vdW-DF2": 0.3, "PBEsol": 0.2}, "in_plane_intensity_km_per_mol": {"PBEsol": 2.5}}, {"assignment": "wag of CH₂ on C and Zn", "at": "C129", "share_percent": 53, "mixed_with": "rock of CH₃ on C (36%)", "modes": 1, "harmonic_per_cm": {"r²SCAN+rVV10": 1180, "rev-vdW-DF2": 1155, "PBEsol": 1142}, "harmonic_with_D_per_cm": 987, "normal_intensity_km_per_mol": {"r²SCAN+rVV10": 1.4, "rev-vdW-DF2": 2.6, "PBEsol": 1.8}, "in_plane_intensity_km_per_mol": {"PBEsol": 2.8}}, {"assignment": "C–C stretch of CH₃ on C", "at": "C128", "modes": 1, "harmonic_per_cm": {"r²SCAN+rVV10": 993, "rev-vdW-DF2": 979, "PBEsol": 1001}, "harmonic_with_D_per_cm": 866, "normal_intensity_km_per_mol": {"r²SCAN+rVV10": 0.0, "rev-vdW-DF2": 0.0, "PBEsol": 0.0}, "in_plane_intensity_km_per_mol": {"PBEsol": 11}, "bond_Å": {"r²SCAN+rVV10": 1.535, "rev-vdW-DF2": 1.538, "PBEsol": 1.53}, "force_constant_eV_per_Å2": 17.3}, {"assignment": "rock of CH₃ on C", "at": "C128", "share_percent": 52, "mixed_with": "twist of CH₂ on C and Zn (22%)", "modes": 2, "harmonic_per_cm": {"r²SCAN+rVV10": 935, "rev-vdW-DF2": 917, "PBEsol": 907}, "range_per_cm": [926, 956], "harmonic_with_D_per_cm": 687, "normal_intensity_km_per_mol": {"r²SCAN+rVV10": 1.2, "rev-vdW-DF2": 1.2, "PBEsol": 2.4}, "in_plane_intensity_km_per_mol": {"PBEsol": 16}}, {"assignment": "bend of OH on Hf and Zn", "at": "O121", "modes": 1, "harmonic_per_cm": {"r²SCAN+rVV10": 862, "rev-vdW-DF2": 846, "PBEsol": 860}, "harmonic_with_D_per_cm": 626}, {"assignment": "Zn–O stretch of O on two Hf and Zn", "at": "O115", "share_percent": 18, "mixed_with": "motion of the slab's own bonds (45%)", "coupling_percent": 8, "modes": 2, "harmonic_per_cm": {"r²SCAN+rVV10": 681, "rev-vdW-DF2": 666, "PBEsol": 668}, "range_per_cm": [656, 687], "by_field_per_cm": {"normal": 668, "in_plane": 682}, "harmonic_with_D_per_cm": 682, "bond_Å": {"r²SCAN+rVV10": 1.885, "rev-vdW-DF2": 1.894, "PBEsol": 1.878}, "force_constant_eV_per_Å2": 10.1}, {"assignment": "rock of CH₂ on C and Zn", "at": "C129", "share_percent": 57, "modes": 1, "harmonic_per_cm": {"r²SCAN+rVV10": 639, "rev-vdW-DF2": 624, "PBEsol": 619}, "harmonic_with_D_per_cm": 493}, {"assignment": "Zn–C stretch of CH₂ on C and Zn", "at": "C129", "share_percent": 63, "modes": 1, "harmonic_per_cm": {"r²SCAN+rVV10": 547, "rev-vdW-DF2": 531, "PBEsol": 542}, "harmonic_with_D_per_cm": 502, "bond_Å": {"r²SCAN+rVV10": 1.942, "rev-vdW-DF2": 1.949, "PBEsol": 1.932}, "force_constant_eV_per_Å2": 11.3}, {"assignment": "bend of OH on Hf and Zn", "at": "O121", "share_percent": 72, "modes": 1, "harmonic_per_cm": {"r²SCAN+rVV10": 541, "rev-vdW-DF2": 522, "PBEsol": 538}}, {"assignment": "Hf–O stretch of OH on Hf and Zn", "at": "O121", "modes": 1, "harmonic_per_cm": {"r²SCAN+rVV10": 473, "rev-vdW-DF2": 460, "PBEsol": 468}, "bond_Å": {"r²SCAN+rVV10": 2.089, "rev-vdW-DF2": 2.097, "PBEsol": 2.084}, "force_constant_eV_per_Å2": 9.1}], "strongest_left_out_for_their_coupling": ["antisymmetric Hf–O stretch of O on two Hf and Zn", "Zn–O stretch of OH on Hf and Zn", "skeletal bend at Zn on C and two O"], "agreement": "rev-vdW-DF2's wavenumbers lie a mean 2.5% below r²SCAN+rVV10's, and it agrees on the order of 26 of 26 pairs of bands 20 to 200 cm⁻¹ apart. PBEsol's wavenumbers lie a mean 2.3% below r²SCAN+rVV10's, and it agrees on the order of 26 of 26 pairs of bands 20 to 200 cm⁻¹ apart.", "positions_Å": "Hf92 7.70 5.36 13.26; O95 6.27 8.76 13.52; Hf97 8.25 9.31 13.51; Hf108 5.05 7.13 13.82; O115 6.68 6.35 14.81; O121 8.02 8.89 15.55; H124 8.80 9.15 16.05; Zn127 7.93 6.88 16.11; C128 10.69 6.87 16.98; C129 9.26 6.63 17.50; H130 11.44 6.84 17.78; H131 10.99 6.09 16.27; H132 10.80 7.84 16.49; H133 9.05 7.33 18.32; H134 9.19 5.63 17.94"}, "difference_spectrum": {"about": "r²SCAN+rVV10's harmonic spectrum of the moving groups alone, after the step less before, for a field along the normal, with Gaussian lines 20 cm⁻¹ wide at half height. These are its largest peaks above 1040 cm⁻¹ that come from the bands given, each as the km/mol of one line of the same height. A band that only shifts makes a loss beside a gain, though one of the two can be too low or too weak to be listed. Gases aren't included. Nor are any groups that were held, whose intensities can change by as much or more, as an adsorbate screens or turns them.", "peaks": [{"per_cm": 3809, "mostly": "O–H stretch of OH on Hf"}, {"per_cm": 3768, "mostly": "O–H stretch of OH on Hf and Zn"}, {"per_cm": 3112, "mostly": "O–H stretch of hydrogen-bonded OH on two Hf"}, {"per_cm": 3037, "gain": 33, "mostly": "antisymmetric C–H stretch of CH₃ on C"}, {"per_cm": 3011, "mostly": "symmetric C–H stretch of CH₂ on C and Zn"}, {"per_cm": 2974, "gain": 4.9, "mostly": "symmetric C–H stretch of CH₃ on C"}, {"per_cm": 1446, "gain": 1.5, "mostly": "scissor of CH₂ on C and Zn"}, {"per_cm": 1180, "gain": 1.4, "mostly": "wag of CH₂ on C and Zn"}], "held_groups": "By PBEsol's forces in fields of ±0.1 V/Å, and with each bond as a local mode, the held bonds' stretches' summed normal intensity goes from 104 to 81 km/mol for 4 O–H."}, "run_times": ["r²SCAN+rVV10 relaxation in VASP, after a rough warm-up in PBEsol, 4 runs (126 to 133 atoms): 1,582 to 14,347 s each on 32 vCPUs (AMD EPYC, Intel Xeon).", "r²SCAN+rVV10 force constants and dipole derivatives by finite differences in VASP, after a rough warm-up in PBEsol, 8 runs (126 to 133 atoms): 2,434 to 16,446 s each on 32 vCPUs (AMD EPYC).", "rev-vdW-DF2 relaxation in VASP, after a rough warm-up in PBEsol, 4 runs (126 to 133 atoms): 1,130 to 14,578 s each on 16 vCPUs (AMD EPYC).", "rev-vdW-DF2 force constants and dipole derivatives by finite differences in VASP, after a rough warm-up in PBEsol, 6 runs (126 to 133 atoms): 2,540 to 24,430 s each on 16 vCPUs (AMD EPYC).", "PBEsol relaxation in VASP, after a rough warm-up in PBEsol, 4 runs (126 to 133 atoms): 1,282 to 14,415 s each on 16 vCPUs (AMD EPYC).", "PBEsol force constants and dipole derivatives by finite differences in VASP, after a rough warm-up in PBEsol, 6 runs (126 to 133 atoms): 1,392 to 12,341 s each on 16 vCPUs (AMD EPYC).", "PBEsol Born charges by perturbation theory in VASP, after a rough warm-up in PBEsol, 2 runs (126 to 133 atoms): 9,593 to 33,527 s each on 16 vCPUs (AMD EPYC).", "PBEsol forces in two fields along the normal in VASP, after a rough warm-up in PBEsol, 2 runs (126 to 133 atoms): 695 to 1,096 s each on 16 vCPUs (AMD EPYC, Intel Xeon)."]}